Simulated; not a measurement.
{"formula": "Rb8AuI4Br3", "space_group": "R-3m", "property": "electric field gradients and quadrupole couplings", "method": {"name": "r²SCAN+rVV10", "program": "dft", "known_error": "These runs use's own PAW data, which differ from the ground state's."}, "notes": ["The gradients are for atoms at rest. Vzz is the tensor's principal value of largest size. A coupling is the size of eQVzz/h, for the isotope's tabulated quadrupole moment Q (Stone, IAEA, INDC(NDS)-0833, 2021). A site's number counts its element's sites in the structure's order.", "Spin–orbit coupling is left out, which can move the gradients at and beside Au and I. In our tests it moved some heavy elements' by next to nothing, and Bi's in Bi₂Se₃ by over half.", "The remaining notes are on the crystal's structure and ground state.", "In our tests on compounds of Rh, Ir, Pd, Pt or Au with oxygen or a halogen, the gap in r²SCAN+rVV10 was typically 30 to 50% narrower than HSE06's, which may itself be too wide.", "With spin–orbit coupling a gap in r²SCAN+rVV10 is usually too narrow, so it needn't be nearer the real one than the gap without."], "structure": {"cell": {"a": 10.007, "c": 24.495}, "sites": [["Rb", "6c", 0, 0, 0.256], ["Rb", "18h", 0.1661, 0.8339, 0.5891], ["Au", "3a", 0, 0, 0], ["I", "3b", 0, 0, 0.5], ["I", "9d", 0.5, 0, 0.5], ["Br", "9e", 0.5, 0, 0]], "relaxed_in": "r²SCAN+rVV10", "starting_structure": "a calculated one from the Alexandria database"}, "values": {"sites": {"Rb1": {"Vzz_1e21_V_per_m2": 0.145, "asymmetry": 0.0, "isotope": "87Rb", "quadrupole_coupling_size_MHz": 0.467, "highest_NQR_line_MHz": 0.234}, "Rb2": {"Vzz_1e21_V_per_m2": 0.61, "asymmetry": 0.23, "isotope": "87Rb", "quadrupole_coupling_size_MHz": 1.97, "highest_NQR_line_MHz": 0.994}, "Au": {"Vzz_1e21_V_per_m2": -1.78, "asymmetry": 0.0, "Vzz_axis": "along c", "isotope": "197Au", "quadrupole_coupling_size_MHz": 23.6, "highest_NQR_line_MHz": 11.8}, "I1": {"Vzz_1e21_V_per_m2": 2.53, "asymmetry": 0.0, "isotope": "127I", "quadrupole_coupling_size_MHz": 42.1, "highest_NQR_line_MHz": 12.6}, "I2": {"Vzz_1e21_V_per_m2": 2.57, "asymmetry": 0.05, "isotope": "127I", "quadrupole_coupling_size_MHz": 42.8, "highest_NQR_line_MHz": 12.8}, "Br": {"Vzz_1e21_V_per_m2": -1.33, "asymmetry": 0.02, "isotope": "79Br", "quadrupole_coupling_size_MHz": 9.95, "highest_NQR_line_MHz": 4.98}}}, "ground_state": {"method": "r²SCAN+rVV10", "program": "dft", "energy_above_hull_meV_per_atom": 20, "magnetic_order": "none"}, "notes_on_the_results": {"notes": ["By Löwdin's projections in the DFT code, Au's d orbitals hold 9.97 electrons, and dxy + dx²−y² − (dxz + dyz)/2 − dz² is 0.00, with z along the axis of Vzz. These counts move charge from anions to cations, so they compare only between sites with like neighbours, and to about 0.03 electron. A positive imbalance makes Vzz more positive, but uneven p orbitals, which aren't counted, often outweigh it.", "The gradient at Au is less sure than the known error says. Those of linear gold(I) were 11 to 38% too small, and those of square-planar gold(III) up to 1.9 mm/s off, most of all where the measured one is near zero."]}, "run_times": {"this_property": ["r²SCAN+rVV10 single point with electric field gradients (16 atoms, 4×4×4 k-mesh): 15 s on 4 vCPUs (Intel Xeon).", "r²SCAN+rVV10 single point (16 atoms, 4×4×4 k-mesh): 74 s on 4 vCPUs (Intel Xeon).", "Together these used 5.9 vCPU-minutes."]}}